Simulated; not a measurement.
{"formula": "V5Ge3C", "space_group": "P6_3/mcm", "property": "Bader charges", "method": {"name": "r²SCAN, with Bader's analysis of the density", "program": "our DFT code", "known_error": "In our tests on over 100 crystals, our DFT code's and VASP's mean charges of an element differed by 0.01 e in the median, and by about 0.3 e at most, in perchlorates, where our DFT code's match a calculation with all the electrons."}, "notes": ["Sites are numbered by element in the order of the structure's list, and are given only where an element's atoms differ by 0.05 e or more.", "A Bader charge is not an oxidation state: in a salt it's usually smaller, and in an alloy it also counts how the atoms share the space.", "Our own script averages the atoms' charges, and gives any maximum of the density on a bond between two like atoms of a non-metal or metalloid to those atoms.", "Electrons between the atoms, as in an electride, count as an atom's unless the density has a maximum there."], "caution": "The crystal's structure or ground state is in some doubt; see the notes after the results.", "structure": {"cell": {"a": 7.216, "c": 5.069}, "sites": [["V", "4d", "1/3", "2/3", 0], ["V", "6g", 0.2252, 0, 0.25], ["Ge", "6g", 0.5942, 0, 0.25], ["C", "2b", 0, 0, 0]], "relaxed_in": "r²SCAN", "starting_structure": "a calculated one from the Open Quantum Materials Database"}, "values": {"mean_charges_e": {"V": 1.03, "Ge": -1.17, "C": -1.63}, "charges_of_unlike_sites_e": {"V1": 0.82, "V2": 1.17}, "mean_basin_volumes_Å3": {"V": 10.0, "Ge": 18.1, "C": 10.2}}, "ground_state": {"method": "r²SCAN", "program": "our DFT code", "energy_above_hull_meV_per_atom": 21, "magnetic_order": "antiferromagnetic"}, "notes_on_the_results": {"notes": ["The remaining notes are on the crystal's structure and ground state.", "DFT often gives a metal weak moments that the real one lacks, so this one's may not be real."]}, "run_times": {"this_property": ["Our DFT code, r²SCAN single point with Bader charges (18 atoms, 420 k-points, spin-polarised): 4.3 min on 16 vCPUs (AMD EPYC)."]}}